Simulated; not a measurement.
{"formula": "MnRhPd14", "space_group": "Amm2", "property": "magnetocrystalline anisotropy and orbital moments", "method": {"name": "r²SCAN with spin–orbit coupling, in the projected form, by second variation, summed by tetrahedra", "program": "dft", "known_error": "On 20 ferromagnetic metals in our tests, given their measured structures and orders, it had the measured easy direction for 16 and the anisotropy constant within a factor of two for 10, but another order can reverse its sign. r²SCAN has no unique form for spins that can tilt. On 60 random magnets with small cells, in the DFT code but with smearing, older PAW data and coarser k-meshes, the spin–orbit part in its multicollinear form, which we trust less, differed from the projected form's by a median of 21%, and had the other sign for 6. In the projected form, second variation came within 10% of self-consistent runs for 56 of the 58 of those that had both."}, "notes": ["The anisotropy is for 0 K, and includes the dipolar energy. We haven't tested the orbital moments against measurements.", "An element's sites are numbered as they come in the structure.", "The remaining notes are on the crystal's structure and ground state.", "A non-collinear magnetic order, of which none was calculated, may be lower.", "r²SCAN can give a metal moments that are too large, or that the real one lacks, and can choose the wrong order."], "caution": "Some of these results are doubtful; see the notes after them.", "values": {"anisotropy_constant_MJ_per_m3": 0.21, "anisotropy_energy_meV_per_magnetic_atom": 0.16, "easy_axis": "b", "hard_axis": "c", "direction_is_clear_of_the_k_point_error": false, "spin_magnetisation_T": 0.54, "orbital_moments_μB": {"spins along b": {"Mn": 0.014, "Rh": 0.104, "Pd1": 0.037, "Pd2": 0.056, "Pd3": 0.054, "Pd4": 0.047, "Pd5": 0.037, "Pd6": 0.055, "Pd7": 0.044}, "spins along a": {"Mn": 0.015, "Rh": 0.093, "Pd1": 0.047, "Pd2": 0.05, "Pd3": 0.054, "Pd4": 0.049, "Pd5": 0.037, "Pd6": 0.052, "Pd7": 0.049}}}, "structure": {"cell": {"a": 9.054, "b": 5.514, "c": 9.563}, "sites": [["Mn", "2a", 0, 0, 0], ["Rh", "2a", 0, 0, 0.4993], ["Pd", "2b", 0.5, 0, 0.1671], ["Pd", "2b", 0.5, 0, 0.6668], ["Pd", "4c", 0.2477, 0, 0.3347], ["Pd", "4c", 0.2486, 0, 0.8347], ["Pd", "4d", 0, 0.2497, 0.2515], ["Pd", "4e", 0.5, 0.2497, 0.9172], ["Pd", "8f", 0.2453, 0.25, 0.0828]], "relaxed_in": "r²SCAN", "starting_structure": "a calculated one from the Alexandria database"}, "ground_state": {"method": "r²SCAN", "program": "dft", "energy_above_hull_meV_per_atom": 32, "magnetic_order": "ferromagnetic"}, "notes_on_the_results": {"notes": ["Spin–orbit coupling is added to the collinear state by second variation. In r²SCAN the spin moments within atomic spheres are Mn 4.18, Rh 1.25, Pd1 0.40, Pd2 0.37, Pd3 0.42, Pd4 0.40, Pd5 0.42, Pd6 0.45, Pd7 0.42 μB. The magnetic atoms are taken to be those of Mn and Rh.", "The easiest direction comes out as b. Spins along a cost 0.158 meV per magnetic atom more, and along c, the hardest, 0.400. The barrier between the first two is K = 0.211 MJ/m³, to within about 0.116 from the k-points and how they are summed. K is too near its error, so which direction is easier isn't settled.", "In meV per magnetic atom, the energy along a less that along b is made of +0.092 from spin–orbit coupling in second variation with smearing, +0.030 from removing the smearing and +0.035 from the dipolar fields between the atoms (without a sample's shape). Half the change in each element's spin–orbit energy is Mn +0.021, Rh −0.102, Pd +0.147. That splits what two elements cause together equally between them, and would add up to the first part if second order were exact.", "Orbital moments are means over a site's atoms, projected on orthogonalised (Löwdin) atomic orbitals, in second variation, and positive where parallel to the atom's spin.", "The anisotropy field 2|K|/M would be 0.98 T and the hardness 0.95, but no field, magnetic hardness or energy product is given as a value, since K's sign isn't settled.", "The dipolar part is summed over the spin density of the run without spin–orbit coupling. It leaves out each atom's field on itself, taking an atom to be all the points that lie nearest to it.", "In its projected form, r²SCAN sees the spin density only along the direction that is being tested, so a tilt of the spins away from that direction has no exchange field.", "The finest k-mesh has 5,292 points. The directions' energies are summed on it by tetrahedra, which have no smearing but converge more slowly with the k-mesh. The density, the spin and orbital moments and the elements' shares have a Gaussian smearing of 0.1 eV. The PAW data and the cutoff, of 528 eV, are the defaults of the DFT code.", "The remaining notes are on the crystal's structure and ground state.", "The ground state leaves out spin–orbit coupling, which is strong on Rh, and can change or remove the moments, and with them the order and any gap."]}, "run_times": {"this_property": ["r²SCAN single point (16 atoms, 196 k-points, spin-polarised): 2.0 min on 8 vCPUs (Intel Xeon).", "NumPy and SciPy, dipolar sum over the spin density: 13 s on 8 vCPUs (Intel Xeon).", "r²SCAN single point with force-theorem magnetic anisotropy, continued from the converged state, 2 runs (16 atoms, 196 k-points, spin-polarised): 24 min (1,568-point k-mesh for the non-self-consistent bands) and 61 min (5,292-point k-mesh for the non-self-consistent bands) on 8 vCPUs (Intel Xeon).", "Together these used 12 vCPU-hours."]}}